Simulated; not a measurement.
{"formula": "Sr2Pt4Zn3Ga", "space_group": "P-4m2", "property": "orbital make-up of the electronic states", "method": {"name": "r²SCAN, with Löwdin's projections of the states", "program": "our DFT code", "known_error": "In our tests on 61 crystals, our DFT code and VASP agreed within 0.05 eV on a centre and 1 point on a share nine times in ten, but another choice of orbitals often changes a share by 10 to 60% of itself, and typically moves a centre by 0.1 eV, or by 0.3 for an early metal's d and 0.7 for a metal's p."}, "notes": ["Our DFT code projects the states on free atoms' orbitals, made orthogonal by Löwdin's method, and our own script averages over energy, so counts and shares are approximate.", "A shell's centre is the mean energy of the middle 80% of its filled states, over all its element's atoms, and its marks are the means around their 10% and 90% points. Its count includes its share of the bonds, so a formally empty shell has one too.", "In our tests against measurement (in arXiv:1505.05245 and arXiv:2007.11150), r²SCAN put the d states of Zn and Cd 1.6 to 3.2 eV too high.", "Energies are from the Fermi level, and states are counted down to −12 eV, or −17 for Zn 3d, Ga 4s and Ga 4p. A shell may have gaps between its marks, so its centre is a mean and needn't be a level. Weight in a distant band can pull a mark far out, and the centre too.", "Densities of states are of both spins, and are converged to about 5%, except beside narrow peaks and in dips. Those at the Fermi level are averaged over about 0.1 eV, so beside a steep edge they take in its tail.", "The rest of the states lies in shells that aren't named, such as most elements' outer s, or in no orbital, as between the atoms. Most metals' empty p shells aren't projected on, so their neighbours' counts and shares take in part of that weight.", "The empty d shell of Sr is projected on for the shares, and not for the counts.", "The d shell of Sr is wide enough to take in part of the neighbours' states, so its weight at the Fermi level can be too high.", "These states are calculated without spin–orbit coupling, which would split Pt 5d."], "values": {"filled_shells": {"Pt 5d": {"electrons_per_atom": 9.3, "centre_eV": -3.23, "lower_mark_eV": -5.1, "upper_mark_eV": -2.0}, "Zn 3d": {"electrons_per_atom": 10.0, "centre_eV": -7.29, "lower_mark_eV": -7.5, "upper_mark_eV": -6.6}, "Ga 4s": {"electrons_per_atom": 1.5, "centre_eV": -6.53, "lower_mark_eV": -8.9, "upper_mark_eV": -1.3}, "Ga 4p": {"electrons_per_atom": 2.5, "centre_eV": -3.52, "lower_mark_eV": -6.6, "upper_mark_eV": -0.4}}, "states_at_the_fermi_level_per_eV_per_atom": 0.38, "mean_states_per_eV_per_atom_in_ranges_from_the_fermi_level": {"−1.5 to 0 eV": 0.29, "−0.3 to 0 eV": 0.33, "0 to 0.3 eV": 0.34, "0 to 1.5 eV": 0.44}, "shares_at_the_fermi_level_percent": {"Pt 5d": 21, "Sr 4d": 20, "Ga 4p": 18, "Ga 4s": 2, "Zn 3d": 1, "the rest": 39}, "states_at_the_fermi_level_per_eV_per_atom_of_its_element": {"Sr 4d": 0.39, "Pt 5d": 0.2, "Zn 3d": 0.008, "Ga 4s": 0.072, "Ga 4p": 0.66}}, "structure": {"cell": {"a": 4.322, "c": 10.426}, "sites": [["Sr", "2g", 0, 0.5, 0.2417], ["Pt", "1a", 0, 0, 0], ["Pt", "1b", 0.5, 0.5, 0], ["Pt", "2g", 0, 0.5, 0.6274], ["Zn", "1c", 0.5, 0.5, 0.5], ["Zn", "2g", 0, 0.5, 0.8703], ["Ga", "1d", 0, 0, 0.5]], "relaxed_in": "r²SCAN", "starting_structure": "a calculated one from the Alexandria database"}, "ground_state": {"method": "r²SCAN", "program": "our DFT code", "energy_above_hull_meV_per_atom": 11, "magnetic_order": "none"}, "repeats": [{"of": "the analysis of the shells", "report": ["Our own script projected VASP's r²SCAN states of our DFT code's structure on free atoms' orbitals, made orthogonal by Löwdin's method, so counts and shares are approximate.", "Filled states per atom, of the shells that this analysis covers, with their centre, and in brackets their mean energies around the 10% and the 90% mark: Pt 5d, 9.3 electrons at −3.22 eV (−5.07 to −1.99); Zn 3d, 10.0 electrons at −7.30 eV (−7.50 to −6.67); Ga 4s, 1.5 electrons at −6.49 eV (−8.86 to −1.27); Ga 4p, 2.4 electrons at −3.51 eV (−6.57 to −0.43).", "Energies are from the Fermi level, and states are counted down to −12 eV, or −17 for Zn 3d, Ga 4s and Ga 4p. A shell may have gaps between its marks, and a little weight in a distant band can pull either one far out."]}, {"of": "the analysis of the Fermi level", "report": ["Our own script projected VASP's r²SCAN states of our DFT code's structure on free atoms' orbitals, made orthogonal by Löwdin's method, so counts and shares are approximate.", "States at the Fermi level, per eV and per atom of each element: Sr 4d 0.403, Pt 5d 0.204, Zn 3d 0.008, Ga 4s 0.076 and Ga 4p 0.693. So the states there are 21% Sr 4d, 21% Pt 5d, 1% Zn 3d, 2% Ga 4s, 18% Ga 4p and 38% in other orbitals. The d shell of Sr is wide enough to take in part of its neighbours' states, so its share can be too high.", "All the states, of both spins, per eV and atom: 0.392 at the Fermi level. Below it they average 0.329 over 0.3 eV and 0.293 over 1.5 eV, and above it 0.340 and 0.444.", "Within 1.5 eV of the Fermi level, and averaged over about 0.1 eV, that density is highest (0.54) at +0.85 eV. It is lowest (0.20) at −0.35 eV."]}], "notes_on_the_results": {"notes": ["Within 1.5 eV of the Fermi level the density of states, per eV and atom and averaged over about 0.1 eV, is highest (0.54) at +0.85 eV. Within 1.5 eV of the Fermi level it is lowest (0.20) at −0.35 eV."]}, "run_times": {"this_property": ["Our DFT code, r²SCAN single point with density of states, 2 runs (10 atoms, 256 k-points, 1,575-point k-mesh for the density of states): 31 to 39 s each on 16 vCPUs (AMD EPYC).", "Of these, the runs added for the analysis of the shells (methods run: r²SCAN) used 10 vCPU-minutes.", "Of these, the runs added for the analysis of the Fermi level (methods run: r²SCAN) used 8.3 vCPU-minutes.", "A calculation may also rest on runs that weren't added for it."]}}